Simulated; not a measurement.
{"property": "capture of carriers at a defect's level", "host": "orthorhombic Si₂N₂O", "formula": "Si2N2O", "space_group": "Cmc2_1", "defect": "Cr on a site of Si", "symbol": "Cr_Si", "level": "(0/-1)", "series": ["Capture at the levels of Cr_Si in orthorhombic Si₂N₂O", "Capture at the (0/-1) level of Cr_Si in orthorhombic Si₂N₂O, alone and with a neighbouring defect", "Capture at the (0/-1) level of defects on a site of Si in orthorhombic Si₂N₂O", "Capture at the (0/-1) level of Cr on a cation's site, in several hosts"], "method": "Every value is calculated by DFT, and not measured, in our plane-wave PAW DFT code. Each is under its method's name: the screened hybrid HSE06; DD-r²SCAN, which is r²SCAN with a share of 1/ε∞ = 0.311 of unscreened exact exchange; the middle-range hybrid HISS; or plain r²SCAN, whose gap is too narrow. The cell has 160 sites, on r²SCAN's lattice, with one mean-value k-point and smooth cutoffs centred on 510 eV (HSE06 and HISS) and 540 eV (DD-r²SCAN and r²SCAN). Each charge's start came from a search of many sites, shapes and spins in r²SCAN and HSE06. HSE06 relaxed those starts. To find two states that a downhill path joins, one charge's structure is then given the other charge and relaxed. Each method relaxed both states at those spins, and followed each along the line through the minima, with closed shells kept unpolarised. Lower electronic states were searched for at both minima's structures, and not at the other points. The points take a looser SCF tolerance than the default, which moved a test's energy by under 0.2 meV. Where the carrier leaves its orbital on the defect, the difference of the two curves is extended as a straight line. Levels have Kumagai and Oba's correction (Phys. Rev. B 89, 195205), and count from that method's own band edges. The ions beyond the cell are added, as a second vibration that a point charge displaces, to the relaxation energies, Huang–Rhys factors, light, barriers and cross-sections. Cross-sections follow Alkauskas, Yan and Van de Walle (Phys. Rev. B 90, 075202), on each method's anharmonic curves. All take HSE06's electron–phonon coupling with the bands within 26 meV of the edge, uncorrected for the cell's charge, and a point charge's Sommerfeld factor at HSE06's harmonic mean mass. That analysis is by our own code. There is no spin–orbit coupling, dispersion term, vibrational entropy or narrowing of the gap by vibrations.", "lab_check": {"result": "This kind missed most of the marks that were set before it was compared with measurements. Only its levels passed. The figures are HSE06's, mostly for Si, Ge and GaN, and no gate oxide or silicon nitride was checked.", "levels": "Passed in HSE06 and DD-r²SCAN, and missed in the other two. 55 of 57 were found, and missed by 0.13 eV on average (10% of the gap), and by up to 0.67. DD-r²SCAN's missed by 0.13, HISS's by 0.18 and r²SCAN's by 0.28. Differences within a host missed by 0.14 eV, which is 90% of their mean size, though those over 0.2 eV had the right sign in 93% of pairs. The only three in oxides (Ga₂O₃ and ZnO) were all about 0.4 eV too shallow (34 to 71% of their depth). HSE06's gaps of GaN and AlN are 8% too narrow, and the other hybrids' 5 to 16% too wide. Oxides' gaps may be further off.", "relaxation_energies": "Missed. 20 were too large by 0.17 eV on average (53% of the measured mean), as an offset and not a factor, and the other hybrids' were larger still. In GaN about 0.07 eV of that comes from how the measured ones are defined. Changes within a host were good to 28%, and those over 0.1 eV had the right sign in 96% of pairs. Ten phonon energies were 37% too low, largely as they leave out the ions beyond the cell.", "light": "Missed. All 16 energies were too low, by 0.45 eV on average (17%; DD-r²SCAN's missed by 12% and HISS's by 11%) and by up to 1.3 in ZnO, though changes over 0.2 eV within a host all had the right sign. Ten widths in GaN were within 11% on average, but their order was unreliable.", "cross_sections": "Missed badly. 30 of 44 got a value. The 16 that release under three times their relaxation energy were off by a median factor of 10, and by up to 10⁵. The other 14 were off by a median factor of about 6,000, and by up to 10¹⁰ or more, nearly all too low, as were all 7 at attractive centres.", "barriers": "Missed. The cross-sections' own had a value for only 11, which missed by 0.02 eV on average, or as much as their size. Of the 16 classical barriers on the curves, 8 were under 0.1 eV, and the rest were 0.12 to 2.3 eV. So a high barrier or a small cross-section here doesn't show that the real capture is slow."}, "known_error": "A random sample, of 69 levels of 25 defects, was repeated in HSE06 in a cell about twice as large, at one k-point. In gaps over 2 eV the levels moved by 0.3% of the gap on average, the relaxation energies by 1.5% of their mean and the barriers by 5% of theirs. In narrower gaps those were 1.3%, 7% and 27%, the last mostly in a few cases. Cross-sections typically moved under twofold, but at worst by over 10⁵ (in Ge). By the later, fuller set of those repeats, about one in nine distances between the minima, and one in seven Huang–Rhys factors, moved by 10% or more. Searching 26 crossings in all coordinates changed their barriers by about 20% of their mean, and lowered 5 by over 0.1 eV. In a small cell, VASP's HSE06 repeated 172 sums of the two relaxation energies to 0.3% of their mean in the wider gaps, and to 0.5% in the narrower. In one more it ended in another electronic state, and was 55% higher. A barrier that rests on an extended curve is rough. Searching 47 defects again, with three times the random moves, found a state that was over 0.1 eV lower at 5 of their 154 stable charges (3%), all in oxides.", "definitions": "Q is the mass-weighted distance along the straight line from the higher charge's minimum (x = 0) to the lower's (x = 1). A charge's relaxation energy is its energy at the other's structure above its own minimum. Its phonon energy is from the cell's curvature along Q about that minimum, and its Huang–Rhys factor counts the phonons in its relaxation. A barrier on the curves is the least classical energy at which the two states meet, with the carrier at its band's edge. Tunnelling or a crossing off the line can make a real activation energy far lower, and a repulsive centre's field adds to it. Marcus's is (released − λ)²/4λ, for the mean relaxation energy λ, where the two are within twofold. A capture is inverted if it releases more than the final charge's relaxation energy. Light's energies are vertical ones, between the level and that band's edge. They're given where they lie in the gap and both charges keep the carrier on the defect, and don't show that it glows. A width is at half height, for a Gaussian. It takes one vibration along the line for all those in the cell, and so is narrower than they would give wherever soft and stiff ones both take part. A cross-section is for direct capture by many phonons alone, into one final structure, and is the coefficient over √(3kT/m), with the density-of-states mass. It leaves out capture through excited or hydrogen-like states, other vibrations, Auger capture and light, so a real one can be far larger. The carrier is taken to be in its band, though many oxides trap holes by themselves. A host's atom between the sites, with an empty site beside it, has sometimes just swung aside by about 1 Å, with its bonds whole. A small v is a vacancy.", "band_gap_eV": {"HSE06": 6.6, "DD-r²SCAN": 8.05, "HISS": 7.43, "r²SCAN": 5.63}, "level_above_valence_band_eV": {"HSE06": 3.3, "DD-r²SCAN": 3.73, "HISS": 3.44, "r²SCAN": 2.99}, "distance_between_the_minima_u½Å": {"HSE06": 2.0, "DD-r²SCAN": 2.03, "HISS": 2.0, "r²SCAN": 1.99}, "longest_move_of_an_atom_Å": {"HSE06": 0.32, "DD-r²SCAN": 0.32, "HISS": 0.32, "r²SCAN": 0.31}, "part_of_each_relaxation_energy_from_ions_beyond_the_cell_eV": 0.24, "states": [{"charge": 0, "net_spin_μB": 2, "structure_in_HSE06": "One Cr lies on a 4-fold site of Si, with 1 O at 1.73 Å and 3 N at 1.82 to 1.84 Å.", "relaxation_energy_eV": {"HSE06": 1.15, "DD-r²SCAN": 1.25, "HISS": 1.25, "r²SCAN": 1.06}, "phonon_energy_meV": {"HSE06": 44, "DD-r²SCAN": 46, "HISS": 46, "r²SCAN": 42}, "Huang_Rhys_factor": {"HSE06": 23.0, "DD-r²SCAN": 24.0, "HISS": 24.0, "r²SCAN": 21.0}}, {"charge": -1, "net_spin_μB": 3, "structure_in_HSE06": "One Cr lies on a 4-fold site of Si, with 1 O at 1.83 Å and 3 N at 1.91 to 1.92 Å.", "relaxation_energy_eV": {"HSE06": 1.15, "DD-r²SCAN": 1.25, "HISS": 1.25, "r²SCAN": 1.07}, "phonon_energy_meV": {"HSE06": 44, "DD-r²SCAN": 46, "HISS": 46, "r²SCAN": 43}, "Huang_Rhys_factor": {"HSE06": 22.0, "DD-r²SCAN": 24.0, "HISS": 24.0, "r²SCAN": 21.0}}], "electron_capture": {"reaction": "Cr_Si(0) + e⁻ → Cr_Si(-1)", "centre": "neutral", "energy_released_eV": {"HSE06": 3.3, "DD-r²SCAN": 4.32, "HISS": 3.99, "r²SCAN": 2.64}, "barrier_rests_on_an_extended_curve_in": "HSE06, DD-r²SCAN, HISS and r²SCAN", "Marcus's_barrier_eV": {"HSE06": 1.0, "DD-r²SCAN": 1.89, "HISS": 1.5, "r²SCAN": 0.58}, "emitted_light_eV": {"HSE06": 2.15, "DD-r²SCAN": 3.07, "HISS": 2.74, "r²SCAN": 1.57}, "its_width_at_0_K_eV": {"HSE06": 0.62, "DD-r²SCAN": 0.64, "HISS": 0.65, "r²SCAN": 0.6}, "absorbed_light_that_frees_the_carrier_eV": {"HSE06": 4.45, "DD-r²SCAN": 5.57, "HISS": 5.24, "r²SCAN": 3.7}, "direct_multiphonon_cross_section_at_300_K_cm²": {"HSE06": 1.9e-22, "DD-r²SCAN": "under 1e-24", "HISS": "under 1e-24", "r²SCAN": 1.7e-19}, "in_HSE06": {"coupling_eV_per_u½Å": 0.033, "coupling_taken_at": "Cr_Si(-1)", "Sommerfeld_factor_at_300_K": 1.0, "coefficient_at_300_K_cm³_per_s": 3.3e-15, "cross_section_cm²": {"150 K": 5.4e-23, "450 K": 1.1e-21}, "its_activation_energy_near_300_K_eV": 0.09}}, "hole_capture": {"reaction": "Cr_Si(-1) + h⁺ → Cr_Si(0)", "centre": "attractive", "energy_released_eV": {"HSE06": 3.3, "DD-r²SCAN": 3.73, "HISS": 3.44, "r²SCAN": 2.99}, "barrier_rests_on_an_extended_curve_in": "DD-r²SCAN and r²SCAN", "Marcus's_barrier_eV": {"HSE06": 1.0, "DD-r²SCAN": 1.23, "HISS": 0.96, "r²SCAN": 0.87}, "emitted_light_eV": {"HSE06": 2.15, "DD-r²SCAN": 2.48, "HISS": 2.19, "r²SCAN": 1.93}, "its_width_at_0_K_eV": {"HSE06": 0.62, "DD-r²SCAN": 0.64, "HISS": 0.65, "r²SCAN": 0.6}, "absorbed_light_that_frees_the_carrier_eV": {"HSE06": 4.45, "DD-r²SCAN": 4.98, "HISS": 4.69, "r²SCAN": 4.06}, "doubts_on_the_cross_section": "An attractive centre often captures much faster through its hydrogen-like states.", "direct_multiphonon_cross_section_at_300_K_cm²": {"HSE06": 2.8e-22, "DD-r²SCAN": 4.8e-24, "HISS": 3.2e-22, "r²SCAN": 2.6e-21}, "its_range_among_the_hybrids_in_decades": 1.8, "in_HSE06": {"coupling_eV_per_u½Å": 0.0048, "coupling_taken_at": "Cr_Si(0)", "Sommerfeld_factor_at_300_K": 41.0, "coefficient_at_300_K_cm³_per_s": 2.2e-15, "cross_section_cm²": {"150 K": 1.3e-22, "450 K": 1.2e-21}, "its_activation_energy_near_300_K_eV": 0.07}}, "agreement_between_methods": {"the_level_lies": {"in the gap's lower half": "HSE06, DD-r²SCAN and HISS", "in the gap's upper half": "r²SCAN"}, "the_lower_barrier_on_the_curves_is": {"the electron's": "HSE06 and r²SCAN", "the hole's": "DD-r²SCAN and HISS"}, "the_electron's_capture_is": {"inverted": "HSE06, DD-r²SCAN, HISS and r²SCAN"}, "the_hole's_capture_is": {"inverted": "HSE06, DD-r²SCAN, HISS and r²SCAN"}, "range_of_λ_among_the_hybrids_as_percent_of_its_mean": 8}, "atoms_in_HSE06": {"orbital_that_takes_the_carrier": "By Löwdin's projections at x = 0.5 and one k-point, which can make like atoms differ, it has 64% on Cr1 (mostly d), 12% on N2 (mostly p) and 11% on O1 (mostly p), and 0% on the half of the atoms that is furthest from the defect.", "bonds_and_near_distances_that_change_most_Å_from_0_to_-1": ["O1–Cr1 1.725 → 1.834", "N1–Cr1 1.817 → 1.912", "N2–Cr1 1.827 → 1.921", "N3–Cr1 1.837 → 1.907", "N2–Si1 1.711 → 1.663", "Si2–N2 1.715 → 1.668"], "columns": "atom | place at x = 0, in Å from the defect's middle | move to x = 1, in Å | moments at x = 0 and 1, in μB | Bader charges likewise", "nearest_atoms": ["Cr1 | 0.00 0.00 0.00 | 0.10 0.00 -0.04 | 1.82 2.66 | 1.94 1.76", "O1 | 1.66 0.39 0.29 | 0.11 0.07 0.29 | 0.03 0.07 | -1.40 -1.53", "N1 | -1.10 1.22 0.77 | 0.00 0.02 0.01 | 0.01 0.04 | -2.05 -2.19", "N2 | -0.47 -0.24 -1.75 | -0.06 -0.03 -0.09 | 0.03 0.06 | -2.06 -2.23", "N3 | -0.44 -1.62 0.75 | 0.03 -0.04 -0.01 | 0.03 0.03 | -2.06 -2.17", "Si1 | -1.37 1.03 -2.45 | -0.01 -0.02 -0.02 | 0.01 0.02 | 3.24 3.24", "Si2 | -0.07 -1.74 -2.46 | -0.04 0.01 -0.02 | 0.01 0.02 | 3.24 3.24", "N4 | 4.13 1.17 0.74 | 0.13 -0.01 -0.01 | 0.00 0.00 | -2.39 -2.39"]}, "curves_in_HSE06": {"columns": "x | Q in u½Å | the cell's energy in eV above its own minimum, of Cr_Si(0) | of Cr_Si(-1). Brackets mark a point that the curve leaves out, as one charge's electrons are changing their state there or before it, and a dash one that wasn't obtained.", "points": ["-1.66 | -3.32 | 2.610 | –", "-1.22 | -2.45 | 1.404 | –", "-0.80 | -1.61 | 0.602 | –", "-0.39 | -0.78 | 0.141 | (1.580)", "0.00 | 0.00 | 0.000 | 0.910", "0.25 | 0.50 | 0.058 | 0.517", "0.50 | 1.00 | 0.230 | 0.232", "0.75 | 1.50 | 0.515 | 0.058", "1.00 | 2.00 | 0.908 | 0.000", "1.39 | 2.78 | 1.724 | 0.141", "1.80 | 3.61 | 2.842 | 0.598", "2.23 | 4.47 | 4.220 | 1.394", "2.69 | 5.39 | (5.591) | 2.591"]}, "host_crystal": {"primitive_cell_Å": ["0.0000 0.0000 4.8559", "4.4423 2.7505 0.0000", "-4.4423 2.7505 0.0000"], "supercell_matrix": [[-2, 2, 1], [-2, -2, -1], [0, -2, 1]], "nearest_image_Å": 13.5, "means_over_directions_in_r²SCAN": {"optical_permittivity": 3.21, "static_permittivity": 5.98, "mean_longitudinal_optical_phonon_meV": 130}, "masses_of_one_band_and_valley_in_HSE06": {"electron": {"density_of_states": 0.46, "harmonic_mean": 0.46}, "hole": {"density_of_states": 2.3, "harmonic_mean": 2.3}}}, "run_times": ["HSE06 relaxation and search for lower electronic states in our DFT code, 3 runs (160 atoms): 25 to 35 s each on one H100.", "HSE06 in our DFT code: both charges' relaxations, the points of both curves, and the searches for lower electronic states (160 atoms): 226 s on one H100.", "HSE06 relaxation of the perfect supercell, and band edges in the primitive cell, in our DFT code (160 atoms): 15 s on one H200.", "HSE06 electron–phonon couplings with the band edges in our DFT code (160 atoms): 157 s on one H100.", "DD-r²SCAN in our DFT code: both charges' relaxations, the points of both curves, and the searches for lower electronic states (160 atoms): 360 s on one H100.", "DD-r²SCAN relaxation of the perfect supercell, and band edges in the primitive cell, in our DFT code (160 atoms): 26 s on one H200.", "HISS in our DFT code: both charges' relaxations, the points of both curves, and the searches for lower electronic states (160 atoms): 296 s on one H100.", "HISS relaxation of the perfect supercell, and band edges in the primitive cell, in our DFT code (160 atoms): 36 s on one H200.", "r²SCAN in our DFT code: both charges' relaxations, the points of both curves, and the searches for lower electronic states (160 atoms): 3,060 s on 32 vCPUs (Intel Xeon).", "r²SCAN relaxation of the perfect supercell, and band edges in the primitive cell, in our DFT code (160 atoms): 18 s on 32 vCPUs (AMD EPYC)."]}